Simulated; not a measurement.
{"material": "Fm-3m TaN(100) on Pm-3m CuAu₃(100)", "family": "joints between two conductors", "design": {"substrate": "CuAu3", "film": "TaN Fm-3m", "fit": 1}, "method": "One abrupt interface between two stoichiometric slabs in vacuum, at 0 K, with the film strained to the substrate. Indices are on the axes of each space group's standard setting. Each crystal was relaxed beforehand in r²SCAN+rVV10 in VASP. The learned potential PET-MAD ranked its faces and endings, and with D3 chose the arrangement, and but for magnetic metals and some other magnets set the film's thinning and inner displacements and each slab's far face, which DFT holds as they are. r²SCAN+rVV10 in our DFT code (PAW, 480 eV, dipole correction) relaxed up to 6 Å on each side of the interface, and the same atoms of each slab alone, for up to three pairs of endings. The values are those of the pair with the highest work of separation less the cost of its two cuts, which is the potential's less what the bare slabs gain in DFT.", "check_against_measurements": {"summary": "The works were compared with published values for 30 pairs. The 6 pairs of solid elements, whose values rest on estimated surface energies, were 0.27 J/m² off (root mean square), but the 24 of a metal on a carbide, nitride or boride, mostly measured as liquid drops and then raised by 28% (the median by which the solid metals' calculated surface energies exceed their liquids' measured surface tensions), were 1.3 J/m² too high on average, and their differences hardly beat predicting none (1.15 against 1.26 J/m²). The work functions of 41 faces, nearly all of elements, were 0.31 eV off, and 0.11 eV too low on average. Works between other compounds, and the distance, are unchecked. About a fifth of the library was added after this comparison: most of its magnets, ordered alloys and semimetals, every crystal of over 24 atoms, and those with Pr, Nd or a noble gas.", "properties": {"work of separation": {"bar": "missed, with an error in a change of 1.18 J/m², against a bar of 0.45 and 1.44 for predicting no change", "least_change_taken_as_resolved": "1.45 J/m²"}, "contact potential": {"bar": "missed, with an error in a change of 0.41 eV, against a bar of 0.30 and 0.82 for predicting no change", "least_change_taken_as_resolved": "0.45 eV"}}}, "warnings": ["Nothing tests how far the two crystals would react in time, or whether this interface could be grown. Other faces, endings or oxygen contents can give very different values."], "substrate": {"formula": "CuAu3", "space_group": "Pm-3m", "lattice_lengths_A": [3.999, 3.999, 3.999], "face": "(100)", "cells_in_the_ending": 1, "outer_planes_before_relaxing": "CuAu, Au₂ at 2.0 Å", "on_the_relaxed_bare_face": "each element's outermost atom lies at a depth of 0.0 Å for Au and 0.2 Å for Cu", "bare_work_function_eV": 4.95}, "film": {"formula": "TaN", "space_group": "Fm-3m", "lattice_lengths_A": [4.389, 4.389, 4.389], "face": "(100)", "cells_in_the_ending": 1, "outer_planes_before_relaxing": "TaN, TaN at 2.2 Å", "on_the_relaxed_bare_face": "each element's outermost atom lies at a depth of 0.0 Å for N and 0.4 Å for Ta", "note": "The lattice lengths are the unstrained crystal's, and the bare levels the strained film's.", "bare_work_function_eV": 3.12}, "fit": "8 cells of TaN(100) on 5 of CuAu₃(100), with [010] along [012], in 80.0 Å² and 156 atoms; the film is strained by +1.9% and +1.9% in the plane and −0.5% along its normal", "values": {"work_of_separation_J_per_m2": 2.41, "shortest_distance_across_A": 2.09, "contact_potential_eV": -1.83}, "standard_errors": {}, "definitions": {"work_of_separation_J_per_m2": "The energy to part the interface into two relaxed slabs, with the film still strained.", "shortest_distance_across_A": "The shortest distance between an atom of the substrate and one of the film.", "contact_potential_eV": "The film's work function less the substrate's, on the bare faces that join."}, "search": ["the learned potential PET-MAD, with D3's dispersion, relaxed 32 placings of 2 pairs of endings, and has a work of separation of 2.32 J/m² for this one", "CuAu₃ ends, before relaxing and in one cell of its face, in CuAu, Au₂ at 2.0 Å", "TaN ends, before relaxing and in one cell of its face, in TaN, TaN at 2.2 Å"], "other_endings": ["in the same DFT with CuAu₃ ending in Au₂, CuAu at 2.0 Å, which ranks 0.11 J/m² behind: contact potential −1.93 eV and work of separation 2.30 J/m², with a bare work function of 5.06 eV for CuAu₃ and N–Au nearest across (its joined cell's furthest atom, of Ta, moved 0.67 Å)"], "bonding": "shortest distance across 2.09 Å (N–Cu, the film's atom first); contacts within 1.17 times their covalent radii and 0.7 Å of both atoms' shortest: N–Cu 1.3 per nm² at 2.09 Å, Ta–Au 11.3 per nm² at 2.69–3.37 Å, Ta–Cu 7.5 per nm² at 2.75–3.22 Å", "structure": {"cell_A": [[3.999, 7.998, 0.0], [-7.998, 3.999, 0.0], [0.0, 0.0, 38.4]], "symbols": "Au Au Cu Au Au Au Cu Au Au Au Cu Au Au Au Cu Au Au Au Cu Au Au Au Cu Au Au Au Cu Au Au Au Cu Au Au Au Cu Au Au Au Cu Au Au Au Cu Au Au Au Cu Au Au Au Cu Au Au Au Cu Au Au Au Cu Au Ta N Ta N Ta N Ta N Ta N Ta N Ta N Ta N Ta N Ta N Ta N Ta N Ta N Ta N Ta N Ta N Ta N Ta N Ta N Ta N Ta N Ta N Ta N Ta N Ta N Ta N Ta N Ta N Ta N Ta N Ta N Ta N Ta N Ta N Ta N Ta N Ta N Ta N Ta N Ta N Ta N Ta N Ta N Ta N Ta N Ta N Ta N Ta N", "substrate_atoms": 60, "positions_from_the_learned_potential_A": [[-4.0, 6.0, 7.43], [-2.0, 4.0, 7.43], [-4.0, 4.0, 9.37], [-2.0, 6.0, 9.41], [-4.0, 6.0, 11.4], [-2.0, 4.0, 11.4], [-4.01, 3.99, 13.39], [-2.02, 6.03, 13.38], [-3.99, 5.99, 15.42], [-1.99, 4.0, 15.27], [-4.06, 3.97, 17.36], [-1.91, 5.84, 17.41], [-4.0, 9.99, 7.43], [-2.0, 7.99, 7.43], [-4.0, 8.0, 9.37], [-2.0, 9.99, 9.41], [-4.0, 10.0, 11.4], [-2.0, 8.0, 11.4], [-4.0, 8.01, 13.42], [-2.02, 9.97, 13.42], [-4.01, 10.0, 15.47], [-2.04, 7.97, 15.47], [-4.05, 8.09, 17.5], [-1.98, 10.0, 17.45], [0.0, 2.0, 7.43], [-6.0, 4.0, 7.43], [-0.0, 0.0, 9.37], [-6.0, 6.0, 9.41], [0.0, 2.0, 11.4], [-6.0, 4.0, 11.4], [-3.99, 11.99, 13.43], [-5.99, 6.0, 13.39], [0.01, 2.01, 15.4], [-5.99, 4.0, 15.38], [-7.96, 4.04, 17.3], [-5.95, 6.02, 17.45], [0.0, 6.0, 7.43], [-6.0, 7.99, 7.43], [-0.0, 4.0, 9.37], [2.0, 6.0, 9.41], [0.0, 6.0, 11.4], [-6.0, 8.0, 11.4], [0.02, 4.0, 13.39], [2.04, 6.02, 13.4], [-0.0, 6.04, 15.31], [-5.98, 8.0, 15.37], [0.08, 3.95, 17.32], [1.83, 5.98, 17.46], [0.0, 9.99, 7.43], [2.0, 7.99, 7.43], [-0.0, 8.0, 9.37], [-2.0, 2.0, 9.41], [-4.0, 2.0, 11.4], [2.0, 8.0, 11.4], [-0.01, 8.01, 13.41], [-1.99, 1.95, 13.39], [-0.0, 9.98, 15.38], [2.02, 8.02, 15.48], [0.04, 8.06, 17.37], [-2.01, 2.2, 17.46], [-1.28, 8.36, 30.63], [-3.28, 9.37, 30.97], [-3.17, 9.41, 28.71], [-1.17, 8.42, 28.49], [-1.3, 8.38, 26.32], [-3.31, 9.37, 26.47], [-3.04, 9.49, 24.23], [-1.0, 8.49, 24.23], [-1.38, 8.44, 22.11], [-3.37, 9.46, 22.01], [-3.24, 9.58, 19.86], [-1.23, 8.38, 19.97], [-3.28, 4.36, 30.63], [-5.28, 5.37, 30.97], [-5.17, 5.41, 28.71], [-3.17, 4.42, 28.49], [-3.3, 4.38, 26.32], [-5.31, 5.37, 26.47], [-5.03, 5.5, 24.22], [-3.0, 4.49, 24.22], [-3.38, 4.42, 22.09], [-5.4, 5.47, 22.04], [-5.15, 5.27, 19.92], [-3.26, 4.41, 19.91], [-0.28, 5.36, 30.63], [-2.28, 6.37, 30.97], [-2.17, 6.41, 28.71], [-0.17, 5.42, 28.49], [-0.3, 5.38, 26.32], [-2.31, 6.37, 26.47], [-2.33, 6.63, 24.22], [-0.35, 5.67, 24.25], [-0.13, 5.33, 22.14], [-2.13, 6.3, 22.04], [-2.34, 6.62, 19.92], [-0.21, 5.42, 20.03], [2.72, 6.36, 30.63], [0.72, 7.37, 30.97], [0.83, 7.41, 28.71], [2.83, 6.42, 28.49], [2.7, 6.38, 26.32], [0.69, 7.37, 26.47], [0.96, 7.5, 24.23], [3.0, 6.49, 24.23], [2.62, 6.43, 22.11], [0.61, 7.45, 22.02], [0.88, 7.24, 19.88], [2.84, 6.45, 19.97], [-2.28, 1.37, 30.63], [-4.28, 2.37, 30.97], [-4.17, 2.42, 28.71], [-2.17, 1.42, 28.49], [-2.3, 1.38, 26.32], [-4.31, 2.38, 26.47], [-4.32, 2.63, 24.22], [-2.35, 1.68, 24.23], [-2.16, 1.32, 22.11], [-4.15, 2.32, 21.92], [-4.2, 2.23, 19.65], [-2.27, 1.38, 19.97], [0.72, 2.37, 30.63], [-1.28, 3.37, 30.97], [-1.17, 3.42, 28.71], [0.83, 2.42, 28.49], [0.7, 2.38, 26.32], [-1.31, 3.37, 26.47], [-1.04, 3.5, 24.22], [1.0, 2.48, 24.24], [0.59, 2.45, 22.12], [-1.39, 3.46, 21.94], [-1.3, 3.65, 19.73], [0.67, 2.44, 20.0], [-4.28, 7.36, 30.63], [1.72, 4.37, 30.97], [1.83, 4.41, 28.71], [-4.17, 7.42, 28.49], [-4.3, 7.38, 26.32], [1.69, 4.37, 26.47], [1.69, 4.62, 24.22], [-4.35, 7.67, 24.18], [-4.16, 7.34, 22.04], [1.85, 4.32, 21.91], [1.78, 4.24, 19.66], [-4.24, 7.47, 19.82], [-6.28, 3.37, 30.63], [-0.28, 0.37, 30.97], [-0.17, 0.42, 28.71], [-6.17, 3.42, 28.49], [-6.3, 3.38, 26.32], [-0.31, 0.38, 26.47], [-0.33, 0.64, 24.22], [-6.35, 3.67, 24.25], [-6.13, 3.34, 22.14], [-0.13, 0.31, 22.03], [-0.35, 0.63, 19.93], [-6.22, 3.47, 20.02]], "relaxed_positions_A": [[-4.0, 6.0, 7.43], [-2.0, 4.0, 7.43], [-4.0, 4.0, 9.37], [-2.0, 6.0, 9.41], [-4.0, 6.0, 11.4], [-2.0, 4.0, 11.4], [-3.98, 4.0, 13.41], [-2.04, 6.01, 13.4], [-3.99, 6.01, 15.46], [-2.02, 3.99, 15.42], [-3.88, 3.95, 17.54], [-1.89, 6.01, 17.45], [-4.0, 9.99, 7.43], [-2.0, 7.99, 7.43], [-4.0, 8.0, 9.37], [-2.0, 9.99, 9.41], [-4.0, 10.0, 11.4], [-2.0, 8.0, 11.4], [-4.01, 8.01, 13.48], [-1.99, 9.93, 13.42], [-4.04, 9.98, 15.55], [-2.02, 8.03, 15.51], [-4.06, 7.97, 17.61], [-2.05, 10.2, 17.5], [0.0, 2.0, 7.43], [-6.0, 4.0, 7.43], [-0.0, 0.0, 9.37], [-6.0, 6.0, 9.41], [0.0, 2.0, 11.4], [-6.0, 4.0, 11.4], [-4.02, 11.98, 13.42], [-6.0, 6.07, 13.41], [0.01, 2.01, 15.42], [-6.01, 3.97, 15.25], [-8.04, 4.08, 17.37], [-5.91, 5.71, 17.44], [0.0, 6.0, 7.43], [-6.0, 7.99, 7.43], [-0.0, 4.0, 9.37], [2.0, 6.0, 9.41], [0.0, 6.0, 11.4], [-6.0, 8.0, 11.4], [0.0, 3.99, 13.42], [2.05, 6.01, 13.44], [-0.01, 6.0, 15.3], [-5.98, 7.99, 15.56], [-0.02, 4.0, 17.36], [1.74, 6.01, 17.55], [0.0, 9.99, 7.43], [2.0, 7.99, 7.43], [-0.0, 8.0, 9.37], [-2.0, 2.0, 9.41], [-4.0, 2.0, 11.4], [2.0, 8.0, 11.4], [-0.01, 8.01, 13.44], [-2.02, 1.96, 13.44], [0.01, 10.01, 15.53], [1.99, 8.02, 15.53], [0.0, 8.07, 17.43], [-1.89, 2.13, 17.65], [-1.23, 8.62, 30.69], [-3.23, 9.62, 31.03], [-3.12, 9.67, 28.77], [-1.12, 8.67, 28.56], [-1.24, 8.63, 26.38], [-3.26, 9.63, 26.53], [-2.98, 9.72, 24.32], [-1.1, 8.44, 24.25], [-1.22, 8.75, 22.08], [-3.31, 9.63, 22.15], [-3.06, 9.68, 20.0], [-1.08, 8.51, 19.89], [-3.23, 4.62, 30.69], [-5.23, 5.62, 31.03], [-5.11, 5.67, 28.77], [-3.12, 4.67, 28.56], [-3.24, 4.63, 26.38], [-5.26, 5.63, 26.53], [-4.97, 5.74, 24.3], [-3.11, 4.43, 24.27], [-3.24, 4.82, 22.14], [-5.34, 5.63, 22.15], [-5.04, 5.66, 20.01], [-3.19, 4.64, 19.98], [-0.23, 5.62, 30.69], [-2.23, 6.62, 31.03], [-2.12, 6.67, 28.77], [-0.12, 5.67, 28.56], [-0.24, 5.63, 26.38], [-2.26, 6.63, 26.53], [-2.39, 6.58, 24.33], [-0.38, 5.57, 24.3], [-0.01, 5.68, 22.2], [-2.02, 6.67, 22.15], [-2.25, 6.81, 19.99], [-0.2, 5.66, 20.1], [2.77, 6.62, 30.69], [0.77, 7.62, 31.03], [0.88, 7.67, 28.77], [2.88, 6.67, 28.56], [2.75, 6.63, 26.38], [0.74, 7.63, 26.53], [0.89, 7.46, 24.29], [3.04, 6.76, 24.28], [2.69, 6.6, 22.16], [0.77, 7.8, 22.15], [0.97, 7.42, 20.0], [2.96, 6.71, 20.07], [-2.23, 1.62, 30.69], [-4.23, 2.62, 31.03], [-4.11, 2.67, 28.77], [-2.12, 1.68, 28.56], [-2.24, 1.63, 26.38], [-4.26, 2.63, 26.53], [-4.38, 2.6, 24.29], [-2.39, 1.57, 24.29], [-2.02, 1.75, 22.19], [-4.04, 2.72, 22.09], [-4.35, 2.47, 19.94], [-2.24, 1.5, 20.13], [0.77, 2.62, 30.69], [-1.23, 3.62, 31.03], [-1.12, 3.67, 28.77], [0.88, 2.68, 28.56], [0.76, 2.63, 26.38], [-1.26, 3.63, 26.53], [-1.1, 3.46, 24.32], [1.04, 2.75, 24.24], [0.68, 2.63, 22.09], [-1.24, 3.81, 22.09], [-1.21, 3.8, 19.9], [0.84, 2.7, 19.9], [-4.23, 7.62, 30.69], [1.77, 4.62, 31.03], [1.88, 4.67, 28.77], [-4.12, 7.67, 28.56], [-4.24, 7.63, 26.38], [1.74, 4.63, 26.53], [1.82, 4.84, 24.33], [-4.22, 7.85, 24.19], [-4.14, 7.55, 21.99], [1.88, 4.53, 22.08], [1.78, 4.53, 19.91], [-4.18, 7.76, 19.68], [-6.23, 3.62, 30.69], [-0.23, 0.62, 31.03], [-0.12, 0.67, 28.77], [-6.12, 3.67, 28.56], [-6.24, 3.63, 26.38], [-0.26, 0.63, 26.53], [-0.23, 0.86, 24.31], [-6.25, 3.89, 24.31], [-6.12, 3.53, 22.22], [-0.14, 0.51, 22.15], [-0.14, 0.91, 19.99], [-6.18, 3.75, 20.15]], "largest_force_eV_per_A": 0.078}, "run_times": ["structure search with the learned potential PET-MAD and D3 (156 atoms): 327 s on 16 vCPUs (AMD EPYC).", "r²SCAN+rVV10 relaxation of a slab in our DFT code, 9 runs (60 to 156 atoms): 31 to 3,410 s each on 16 vCPUs (AMD EPYC, Intel Xeon).", "r²SCAN+rVV10 single point of a slab in our DFT code, 5 runs (60 to 156 atoms): 38 to 410 s each on 16 vCPUs (AMD EPYC)."]}